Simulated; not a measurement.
{"material": "amorphous Hf₁O₁.₇₁N₀.₁₉ on InGaAs₂", "family": "amorphous insulators on silicon, germanium and other cubic channels", "design": {"channel": "InGaAs2", "host": "Hf", "guest": null, "share": 0.4, "nitrogen": 0.1}, "what": "one periodic stack of amorphous Hf₁O₁.₇₁N₀.₁₉ and InGaAs₂(001), with two interfaces", "formula": "Ga24Hf48In24As40N10O93", "method": "A stack is periodic, with two abrupt interfaces on InGaAs₂(001), and has no native oxide, interlayer, hydrogen or fixed charge. Both of the channel's faces end in Ga and In. The insulator has just enough extra anions to take the electrons of the faces' cut bonds. The channel is an unstrained, ordered cell of eight atoms, and not a random alloy. The insulator was melted and quenched between the faces by the learned potential PET-MAD, with every mass set to 25 u, under restraints that keep the channel whole, its back bonds free of anions, the anions apart and the film unpolarised. Then r²SCAN relaxed it for up to about eight steps at one k-point, with the channel's inner planes held, and lined up the two sides by the potentials at their atoms. The insulator's edges are medians over 6 cells of the glass alone, which PET-MAD quenched and r²SCAN relaxed. They are from PBE0 with 1/ε∞ of exact exchange, in one snapshot of PET-MAD's zero-point and 300 K vibrations. The channel's edges are HSE06's at r²SCAN's lattice, with the valence edge raised as spin–orbit coupling raises r²SCAN's. The code is our DFT code, but for the channel's lattice and spin–orbit shift and the glass's ε∞, which are VASP's.", "check_against_measurements": {"summary": "This method failed its check, against internal photoemission from one group on 12 channels and photoemission from seven groups on silicon. Between channels, a change in the insulator's conduction edge over the channel's valence edge was 0.68 eV off (root mean square), where 0.5 was allowed and predicting no change gives 0.70. A change of insulator was 0.69 eV off for electrons, against 0.64, and 0.87 for holes, against 0.92. Without silica, both were about twice as far off as predicting no change. Against internal photoemission, the conduction edges of insulators other than silica lay 0.5 eV too low on silicon, on average, and 0.5 eV too high on germanium. Barriers for holes were 0.7 eV too high on average, and Al₂O₃'s and HfO₂'s on silicon 0.9 to 2.3 eV too high. Nine of the alloy channels weren't compared, SiGe among them. The channel's gap, which the barrier for electrons subtracts, is unchecked, as are the density, the permittivity and the bonds.", "properties": {}}, "caveats": ["The potential feels no long-range field, and it sets where the ions near the interface end up, and so the interface's dipole. Melting eight pairs again in r²SCAN moved their mean barriers by up to 0.7 eV, and the standard errors leave that out.", "A stack has a gap if r²SCAN gives it over 0.3 eV at its one k-point. The others are averaged in, and the mean is unsound if they are the majority.", "By our own rule, a cell is partly crystallised if its cations' strongest Bragg peak is over half a perfect crystal's. Glassy ones have 0.15 to 0.4 of it, and some lie between.", "The hybrid's gaps of these glasses can miss those of real films by about 2 eV either way. Silica's is 9.9 eV against a measured 8.9 (Afanas'ev and Stesmans, 2000)."], "against_photoemission": "This very pair wasn't compared. In the check's HfO₂ on InGaAs₂, the insulator's conduction edge over the channel's valence edge is within 0.1 eV of one group's measured value, and the barrier for holes is 0.55 eV above what follows from that group's gap of the insulator. Nitrogen moves the valence edge, and this design may miss by another amount.", "this_stack": {"electron_barrier_ev": 3.051, "hole_barrier_ev": 1.722, "r2scan_gap_at_one_k_point_ev": 1.439}, "mean_of_all_stacks": {"electron_barrier_ev": 2.69, "hole_barrier_ev": 2.085, "percent_with_a_gap": 100.0}, "partly_crystallised": false, "strongest_bragg_peak_of_the_cations": 0.224, "mean_atom_of_the_channel_faces": {"bonds_to_insulator_anions": 2.125, "bonds_to_insulator_cations": 0.125, "bonds_along_the_face": 0.0, "share_with_under_four_bonds": 0.0}, "largest_force_left_ev_angstrom": 0.067, "quench_ps": 13.8, "structure_from_learned_potential": {"lattice_angstrom": [[11.782, 0.0, 0.0], [0.0, 11.782, 0.0], [0.0, 0.0, 30.915]], "sites_fractional": [["Ga", 0.0086, 0.0257, 0.4658], ["In", 0.2299, 0.2217, 0.478], ["Ga", 0.9755, 0.4757, 0.473], ["In", 0.2277, 0.7553, 0.481], ["Ga", 0.5261, 0.0097, 0.4768], ["In", 0.7416, 0.2481, 0.4812], ["Ga", 0.4563, 0.4647, 0.4694], ["In", 0.737, 0.7182, 0.4773], ["As", 0.1111, 0.3649, 0.4299], ["As", 0.3914, 0.1233, 0.4312], ["As", 0.113, 0.8782, 0.4253], ["As", 0.3756, 0.6332, 0.4309], ["As", 0.6064, 0.3671, 0.4299], ["As", 0.8757, 0.1377, 0.4253], ["As", 0.6139, 0.8609, 0.4301], ["As", 0.8881, 0.6245, 0.4277], ["Ga", 0.9973, 0.2514, 0.3791], ["In", 0.256, 0.0023, 0.3809], ["Ga", 0.9999, 0.7497, 0.3789], ["In", 0.2467, 0.4995, 0.3828], ["Ga", 0.4962, 0.2473, 0.3801], ["In", 0.7466, 0.9939, 0.3822], ["Ga", 0.4956, 0.7466, 0.3808], ["In", 0.746, 0.4973, 0.3819], ["As", 0.1151, 0.125, 0.3335], ["As", 0.385, 0.375, 0.3335], ["As", 0.1151, 0.625, 0.3335], ["As", 0.385, 0.875, 0.3335], ["As", 0.6151, 0.125, 0.3335], ["As", 0.885, 0.375, 0.3335], ["As", 0.6151, 0.625, 0.3335], ["As", 0.885, 0.875, 0.3335], ["Ga", 0.0, 0.0, 0.2858], ["In", 0.25, 0.25, 0.2858], ["Ga", 0.0, 0.5, 0.2858], ["In", 0.25, 0.75, 0.2858], ["Ga", 0.5, 0.0, 0.2858], ["In", 0.75, 0.25, 0.2858], ["Ga", 0.5, 0.5, 0.2858], ["In", 0.75, 0.75, 0.2858], ["As", 0.1151, 0.375, 0.2382], ["As", 0.385, 0.125, 0.2382], ["As", 0.1151, 0.875, 0.2382], ["As", 0.385, 0.625, 0.2382], ["As", 0.6151, 0.375, 0.2382], ["As", 0.885, 0.125, 0.2382], ["As", 0.6151, 0.875, 0.2382], ["As", 0.885, 0.625, 0.2382], ["Ga", 0.0, 0.25, 0.1905], ["In", 0.25, 0.0, 0.1905], ["Ga", 0.0, 0.75, 0.1905], ["In", 0.25, 0.5, 0.1905], ["Ga", 0.5, 0.25, 0.1905], ["In", 0.75, 0.0, 0.1905], ["Ga", 0.5, 0.75, 0.1905], ["In", 0.75, 0.5, 0.1905], ["As", 0.1151, 0.125, 0.1429], ["As", 0.385, 0.375, 0.1429], ["As", 0.1151, 0.625, 0.1429], ["As", 0.385, 0.875, 0.1429], ["As", 0.6151, 0.125, 0.1429], ["As", 0.885, 0.375, 0.1429], ["As", 0.6151, 0.625, 0.1429], ["As", 0.885, 0.875, 0.1429], ["Ga", 0.002, 0.9996, 0.0946], ["In", 0.2458, 0.2542, 0.0926], ["Ga", 0.0042, 0.5047, 0.0925], ["In", 0.2475, 0.7497, 0.0969], ["Ga", 0.4951, 0.0079, 0.0973], ["In", 0.7527, 0.2492, 0.0943], ["Ga", 0.5048, 0.4979, 0.0955], ["In", 0.76, 0.7392, 0.0953], ["As", 0.1186, 0.3843, 0.0407], ["As", 0.3866, 0.1281, 0.044], ["As", 0.1246, 0.8767, 0.0457], ["As", 0.3865, 0.6285, 0.0517], ["As", 0.6252, 0.3794, 0.0459], ["As", 0.8881, 0.1226, 0.0461], ["As", 0.6175, 0.8796, 0.0574], ["As", 0.8906, 0.6235, 0.0407], ["Ga", 0.9854, 0.261, 0.9974], ["In", 0.2769, 0.9779, 0.9969], ["Ga", 0.9948, 0.777, 0.9963], ["In", 0.2934, 0.4876, 0.9974], ["Ga", 0.512, 0.2493, 0.9979], ["In", 0.7524, 0.9799, 0.0044], ["Ga", 0.4983, 0.7671, 0.0102], ["In", 0.7659, 0.4803, 0.9892], ["Hf", 0.9485, 0.6238, 0.9028], ["Hf", 0.7286, 0.1982, 0.8017], ["O", 0.6162, 0.016, 0.5857], ["O", 0.9719, 0.2437, 0.6671], ["N", 0.2304, 0.746, 0.8694], ["N", 0.6875, 0.9079, 0.9424], ["N", 0.4424, 0.9515, 0.7871], ["Hf", 0.7093, 0.4409, 0.8649], ["O", 0.2518, 0.2797, 0.6544], ["O", 0.186, 0.3604, 0.5669], ["O", 0.9787, 0.5414, 0.5302], ["O", 0.3104, 0.6541, 0.7694], ["Hf", 0.6441, 0.2129, 0.5852], ["O", 0.0373, 0.7521, 0.9364], ["O", 0.8892, 0.8377, 0.7753], ["Hf", 0.0933, 0.9593, 0.718], ["Hf", 0.5356, 0.8624, 0.8318], ["N", 0.5759, 0.3456, 0.6224], ["O", 0.7754, 0.3748, 0.7967], ["Hf", 0.3132, 0.09, 0.6747], ["Hf", 0.2927, 0.4784, 0.5443], ["Hf", 0.4046, 0.2821, 0.6184], ["O", 0.471, 0.3312, 0.8864], ["O", 0.0276, 0.8133, 0.6905], ["O", 0.8019, 0.1539, 0.5652], ["Hf", 0.8268, 0.7229, 0.8192], ["Hf", 0.3757, 0.3228, 0.7273], ["O", 0.2379, 0.6694, 0.6842], ["O", 0.8687, 0.3728, 0.4946], ["O", 0.5253, 0.5913, 0.7509], ["O", 0.3277, 0.8669, 0.5969], ["Hf", 0.8534, 0.9304, 0.9162], ["Hf", 0.2169, 0.801, 0.6371], ["Hf", 0.7537, 0.9875, 0.5462], ["N", 0.9675, 0.3889, 0.732], ["O", 0.7368, 0.5901, 0.5256], ["O", 0.9135, 0.595, 0.6757], ["O", 0.5713, 0.648, 0.5949], ["Hf", 0.2264, 0.1377, 0.8947], ["O", 0.3944, 0.1009, 0.9166], ["Hf", 0.0523, 0.2325, 0.7315], ["O", 0.1067, 0.8276, 0.5296], ["O", 0.7245, 0.8271, 0.6237], ["N", 0.3198, 0.1758, 0.8369], ["O", 0.8313, 0.0951, 0.9204], ["Hf", 0.7478, 0.2377, 0.9269], ["Hf", 0.0241, 0.0546, 0.8195], ["O", 0.2265, 0.5101, 0.8224], ["O", 0.4509, 0.7119, 0.8309], ["O", 0.076, 0.8846, 0.6127], ["O", 0.0603, 0.157, 0.8698], ["O", 0.3689, 0.5874, 0.9464], ["O", 0.6096, 0.5806, 0.8944], ["Hf", 0.4829, 0.1802, 0.8618], ["Hf", 0.8998, 0.4283, 0.6706], ["O", 0.9291, 0.3706, 0.6027], ["O", 0.0463, 0.1404, 0.5942], ["Hf", 0.8869, 0.132, 0.6269], ["Hf", 0.0579, 0.6822, 0.5593], ["O", 0.659, 0.3999, 0.9317], ["O", 0.9617, 0.0641, 0.7457], ["O", 0.4339, 0.9676, 0.5204], ["Hf", 0.3919, 0.6471, 0.7127], ["O", 0.4718, 0.5144, 0.5254], ["O", 0.1651, 0.6601, 0.6039], ["O", 0.4234, 0.3694, 0.9747], ["N", 0.4584, 0.2148, 0.6788], ["O", 0.6948, 0.1863, 0.735], ["O", 0.5962, 0.6792, 0.9787], ["O", 0.74, 0.4195, 0.6976], ["O", 0.0304, 0.4881, 0.9161], ["O", 0.4897, 0.7563, 0.6813], ["O", 0.4014, 0.5313, 0.8709], ["O", 0.2034, 0.316, 0.8842], ["Hf", 0.3802, 0.6914, 0.892], ["Hf", 0.5856, 0.8768, 0.6597], ["Hf", 0.4232, 0.543, 0.8071], ["O", 0.0059, 0.6806, 0.8419], ["Hf", 0.6264, 0.2844, 0.6853], ["O", 0.731, 0.1902, 0.6432], ["O", 0.9094, 0.7216, 0.5917], ["O", 0.6916, 0.0118, 0.7844], ["O", 0.9048, 0.8973, 0.9761], ["Hf", 0.429, 0.0059, 0.583], ["O", 0.5481, 0.1806, 0.7994], ["O", 0.1467, 0.1173, 0.6965], ["O", 0.511, 0.8135, 0.8997], ["O", 0.8174, 0.7732, 0.8863], ["O", 0.2444, 0.9282, 0.6836], ["O", 0.201, 0.6105, 0.5197], ["O", 0.8503, 0.3397, 0.8878], ["Hf", 0.157, 0.5077, 0.7102], ["Hf", 0.6666, 0.4904, 0.7567], ["O", 0.8816, 0.0063, 0.6721], ["O", 0.0404, 0.3804, 0.8269], ["O", 0.6419, 0.9677, 0.7076], ["O", 0.8889, 0.9709, 0.5919], ["O", 0.8325, 0.5562, 0.8536], ["O", 0.7491, 0.521, 0.6023], ["O", 0.3266, 0.379, 0.4928], ["Hf", 0.5284, 0.9794, 0.9322], ["O", 0.9845, 0.9307, 0.8691], ["Hf", 0.1329, 0.8701, 0.8948], ["O", 0.4781, 0.1872, 0.5702], ["O", 0.8707, 0.1253, 0.8177], ["O", 0.1912, 0.9847, 0.9378], ["Hf", 0.4878, 0.4611, 0.923], ["O", 0.8437, 0.3167, 0.9761], ["O", 0.1224, 0.0847, 0.5047], ["O", 0.3103, 0.1123, 0.6094], ["O", 0.6746, 0.7846, 0.8169], ["O", 0.3522, 0.133, 0.7421], ["O", 0.6013, 0.1556, 0.9585], ["N", 0.0611, 0.6021, 0.7571], ["O", 0.3921, 0.4485, 0.5966], ["O", 0.5924, 0.479, 0.8169], ["O", 0.4252, 0.884, 0.9753], ["Hf", 0.0484, 0.987, 0.5585], ["O", 0.669, 0.2456, 0.8643], ["Hf", 0.9242, 0.6941, 0.7265], ["Hf", 0.1063, 0.3005, 0.6188], ["O", 0.557, 0.0133, 0.8691], ["Hf", 0.5694, 0.4852, 0.58], ["O", 0.8083, 0.6104, 0.9426], ["O", 0.6629, 0.0802, 0.4993], ["O", 0.2035, 0.9956, 0.8553], ["O", 0.5429, 0.375, 0.7321], ["O", 0.1257, 0.1826, 0.7887], ["Hf", 0.2179, 0.3283, 0.8192], ["Hf", 0.673, 0.7174, 0.9252], ["O", 0.3731, 0.3777, 0.79], ["Hf", 0.9376, 0.4709, 0.7875], ["Hf", 0.7298, 0.6909, 0.5819], ["O", 0.9205, 0.9787, 0.5131], ["O", 0.7293, 0.8199, 0.5335], ["Hf", 0.9027, 0.8478, 0.6418], ["O", 0.0868, 0.4454, 0.6572], ["O", 0.4609, 0.9869, 0.6509], ["O", 0.068, 0.2385, 0.9487], ["Hf", 0.2885, 0.0363, 0.795], ["N", 0.811, 0.6029, 0.7672], ["O", 0.6841, 0.3491, 0.5448], ["O", 0.338, 0.4815, 0.7033], ["Hf", 0.5432, 0.0619, 0.7529], ["Hf", 0.025, 0.3257, 0.8942], ["N", 0.1459, 0.9443, 0.7771], ["Hf", 0.1654, 0.6578, 0.8112], ["O", 0.8102, 0.8139, 0.6993], ["Hf", 0.8076, 0.9618, 0.737], ["Hf", 0.8396, 0.4467, 0.5544], ["O", 0.1929, 0.3476, 0.7399]]}, "structure_after_r2scan": {"lattice_angstrom": [[11.782, 0.0, 0.0], [0.0, 11.782, 0.0], [0.0, 0.0, 30.915]], "sites_fractional": [["Ga", 0.0052, 0.0217, 0.4667], ["In", 0.2271, 0.2193, 0.4797], ["Ga", 0.9741, 0.4719, 0.4732], ["In", 0.2302, 0.7553, 0.483], ["Ga", 0.5224, 0.0088, 0.4787], ["In", 0.7401, 0.2453, 0.4829], ["Ga", 0.4551, 0.4623, 0.4688], ["In", 0.7338, 0.7126, 0.4781], ["As", 0.1102, 0.3615, 0.4303], ["As", 0.39, 0.1237, 0.4322], ["As", 0.1123, 0.8748, 0.4266], ["As", 0.3756, 0.6331, 0.4313], ["As", 0.6065, 0.3638, 0.4303], ["As", 0.8738, 0.1362, 0.4262], ["As", 0.6117, 0.8592, 0.4315], ["As", 0.8886, 0.6239, 0.4283], ["Ga", 0.9957, 0.2494, 0.3793], ["In", 0.2545, 0.0008, 0.382], ["Ga", 0.9998, 0.7493, 0.3793], ["In", 0.2454, 0.4984, 0.3835], ["Ga", 0.4953, 0.2463, 0.3804], ["In", 0.7451, 0.9919, 0.3831], ["Ga", 0.4955, 0.7466, 0.3809], ["In", 0.7454, 0.4964, 0.3827], ["As", 0.1151, 0.125, 0.3335], ["As", 0.385, 0.375, 0.3335], ["As", 0.1151, 0.625, 0.3335], ["As", 0.385, 0.875, 0.3335], ["As", 0.6151, 0.125, 0.3335], ["As", 0.885, 0.375, 0.3335], ["As", 0.6151, 0.625, 0.3335], ["As", 0.885, 0.875, 0.3335], ["Ga", 0.0, 0.0, 0.2858], ["In", 0.25, 0.25, 0.2858], ["Ga", 0.0, 0.5, 0.2858], ["In", 0.25, 0.75, 0.2858], ["Ga", 0.5, 0.0, 0.2858], ["In", 0.75, 0.25, 0.2858], ["Ga", 0.5, 0.5, 0.2858], ["In", 0.75, 0.75, 0.2858], ["As", 0.1151, 0.375, 0.2382], ["As", 0.385, 0.125, 0.2382], ["As", 0.1151, 0.875, 0.2382], ["As", 0.385, 0.625, 0.2382], ["As", 0.6151, 0.375, 0.2382], ["As", 0.885, 0.125, 0.2382], ["As", 0.6151, 0.875, 0.2382], ["As", 0.885, 0.625, 0.2382], ["Ga", 0.0, 0.25, 0.1905], ["In", 0.25, 0.0, 0.1905], ["Ga", 0.0, 0.75, 0.1905], ["In", 0.25, 0.5, 0.1905], ["Ga", 0.5, 0.25, 0.1905], ["In", 0.75, 0.0, 0.1905], ["Ga", 0.5, 0.75, 0.1905], ["In", 0.75, 0.5, 0.1905], ["As", 0.1151, 0.125, 0.1429], ["As", 0.385, 0.375, 0.1429], ["As", 0.1151, 0.625, 0.1429], ["As", 0.385, 0.875, 0.1429], ["As", 0.6151, 0.125, 0.1429], ["As", 0.885, 0.375, 0.1429], ["As", 0.6151, 0.625, 0.1429], ["As", 0.885, 0.875, 0.1429], ["Ga", 0.0016, 0.9989, 0.0944], ["In", 0.2458, 0.2536, 0.0923], ["Ga", 0.0037, 0.505, 0.0924], ["In", 0.2474, 0.7493, 0.0965], ["Ga", 0.4961, 0.0058, 0.097], ["In", 0.7534, 0.2489, 0.0941], ["Ga", 0.5052, 0.4969, 0.0956], ["In", 0.7587, 0.7413, 0.0942], ["As", 0.1182, 0.3844, 0.0412], ["As", 0.3852, 0.1246, 0.0448], ["As", 0.1223, 0.8753, 0.0459], ["As", 0.3873, 0.6263, 0.0523], ["As", 0.6228, 0.378, 0.0464], ["As", 0.8873, 0.1207, 0.0464], ["As", 0.6198, 0.8833, 0.0561], ["As", 0.8889, 0.6213, 0.0409], ["Ga", 0.9817, 0.261, 0.9984], ["In", 0.2768, 0.9736, 0.9973], ["Ga", 0.9904, 0.7756, 0.9968], ["In", 0.2945, 0.4837, 0.9982], ["Ga", 0.5114, 0.2446, 0.9992], ["In", 0.7451, 0.9939, 0.0006], ["Ga", 0.5013, 0.7632, 0.0112], ["In", 0.7614, 0.4792, 0.9893], ["Hf", 0.948, 0.6206, 0.9034], ["Hf", 0.7279, 0.1935, 0.802], ["O", 0.6115, 0.9901, 0.59], ["O", 0.9734, 0.2387, 0.6674], ["N", 0.2301, 0.7396, 0.8702], ["N", 0.6851, 0.9028, 0.9422], ["N", 0.443, 0.9464, 0.7869], ["Hf", 0.7091, 0.4373, 0.8653], ["O", 0.2493, 0.2757, 0.6544], ["O", 0.1887, 0.354, 0.5664], ["O", 0.9783, 0.538, 0.5303], ["O", 0.3106, 0.6529, 0.7697], ["Hf", 0.6446, 0.2143, 0.5858], ["O", 0.0343, 0.7516, 0.9373], ["O", 0.8896, 0.8351, 0.7769], ["Hf", 0.0924, 0.9531, 0.7185], ["Hf", 0.5332, 0.8561, 0.8321], ["N", 0.5754, 0.3447, 0.622], ["O", 0.7723, 0.3712, 0.7984], ["Hf", 0.311, 0.087, 0.6749], ["Hf", 0.2937, 0.4745, 0.5438], ["Hf", 0.4028, 0.2788, 0.6184], ["O", 0.4723, 0.3219, 0.8878], ["O", 0.0327, 0.8047, 0.6903], ["O", 0.7991, 0.1469, 0.5666], ["Hf", 0.8275, 0.7202, 0.8201], ["Hf", 0.376, 0.3209, 0.7281], ["O", 0.2406, 0.6647, 0.6847], ["O", 0.8694, 0.3681, 0.4951], ["O", 0.5262, 0.5885, 0.7515], ["O", 0.3273, 0.8611, 0.5991], ["Hf", 0.8541, 0.9252, 0.9177], ["Hf", 0.2138, 0.7972, 0.6387], ["Hf", 0.7509, 0.9806, 0.5478], ["N", 0.9588, 0.376, 0.7336], ["O", 0.7332, 0.5846, 0.5262], ["O", 0.9135, 0.5873, 0.6772], ["O", 0.5707, 0.646, 0.5958], ["Hf", 0.2273, 0.1323, 0.8945], ["O", 0.3955, 0.096, 0.918], ["Hf", 0.0525, 0.2269, 0.7323], ["O", 0.1058, 0.8255, 0.5306], ["O", 0.7292, 0.8175, 0.6263], ["N", 0.3193, 0.1695, 0.8375], ["O", 0.8296, 0.0893, 0.9281], ["Hf", 0.7474, 0.2345, 0.9279], ["Hf", 0.0232, 0.051, 0.8204], ["O", 0.2272, 0.5073, 0.8228], ["O", 0.4499, 0.7053, 0.8322], ["O", 0.0753, 0.8847, 0.6137], ["O", 0.0605, 0.1533, 0.8712], ["O", 0.3704, 0.5824, 0.948], ["O", 0.6078, 0.5748, 0.8959], ["Hf", 0.4831, 0.1727, 0.8613], ["Hf", 0.8993, 0.4211, 0.6719], ["O", 0.9292, 0.3677, 0.603], ["O", 0.0434, 0.1368, 0.5946], ["Hf", 0.8862, 0.1272, 0.6282], ["Hf", 0.0573, 0.6785, 0.5593], ["O", 0.6572, 0.3946, 0.9329], ["O", 0.9615, 0.0601, 0.7476], ["O", 0.4282, 0.964, 0.5213], ["Hf", 0.396, 0.6483, 0.7135], ["O", 0.4707, 0.5119, 0.5248], ["O", 0.1597, 0.6575, 0.6052], ["O", 0.4221, 0.3648, 0.9763], ["N", 0.4562, 0.2163, 0.6788], ["O", 0.6919, 0.1838, 0.735], ["O", 0.6015, 0.6761, 0.9806], ["O", 0.7381, 0.4181, 0.6984], ["O", 0.0299, 0.4853, 0.9172], ["O", 0.4915, 0.7592, 0.6818], ["O", 0.4007, 0.5239, 0.8716], ["O", 0.2037, 0.3113, 0.8848], ["Hf", 0.3788, 0.684, 0.8929], ["Hf", 0.5852, 0.8795, 0.6572], ["Hf", 0.4232, 0.538, 0.8077], ["O", 0.006, 0.6788, 0.8428], ["Hf", 0.6251, 0.2842, 0.6857], ["O", 0.7308, 0.1885, 0.6442], ["O", 0.9106, 0.7165, 0.5922], ["O", 0.6929, 0.0091, 0.7841], ["O", 0.8995, 0.8948, 0.9784], ["Hf", 0.4261, 0.9995, 0.5843], ["O", 0.5484, 0.1738, 0.7996], ["O", 0.1461, 0.1113, 0.6978], ["O", 0.5074, 0.8075, 0.9011], ["O", 0.8174, 0.7679, 0.8879], ["O", 0.243, 0.9239, 0.6847], ["O", 0.2021, 0.6079, 0.5207], ["O", 0.8503, 0.335, 0.8895], ["Hf", 0.163, 0.5077, 0.7093], ["Hf", 0.6665, 0.4873, 0.7575], ["O", 0.8867, 0.0016, 0.6734], ["O", 0.0404, 0.3765, 0.8278], ["O", 0.6436, 0.9619, 0.707], ["O", 0.8861, 0.9663, 0.5929], ["O", 0.8317, 0.5523, 0.8551], ["O", 0.7488, 0.5174, 0.6023], ["O", 0.3275, 0.3751, 0.4922], ["Hf", 0.5244, 0.9698, 0.932], ["O", 0.9826, 0.9283, 0.8703], ["Hf", 0.1327, 0.8651, 0.8944], ["O", 0.4822, 0.1778, 0.5725], ["O", 0.8701, 0.1232, 0.8197], ["O", 0.1918, 0.9776, 0.9382], ["Hf", 0.4864, 0.4536, 0.9232], ["O", 0.8396, 0.3151, 0.9781], ["O", 0.1186, 0.0823, 0.5054], ["O", 0.3084, 0.1094, 0.6093], ["O", 0.6747, 0.7821, 0.8186], ["O", 0.3544, 0.1263, 0.7422], ["O", 0.6054, 0.1482, 0.963], ["N", 0.0619, 0.592, 0.7575], ["O", 0.3918, 0.4459, 0.5962], ["O", 0.5913, 0.4763, 0.8179], ["O", 0.4241, 0.8785, 0.9774], ["Hf", 0.0452, 0.984, 0.559], ["O", 0.6699, 0.2367, 0.8655], ["Hf", 0.9254, 0.6877, 0.727], ["Hf", 0.1049, 0.2966, 0.6185], ["O", 0.5537, 0.0056, 0.8693], ["Hf", 0.5686, 0.485, 0.5794], ["O", 0.8084, 0.6074, 0.9439], ["O", 0.6573, 0.0782, 0.5032], ["O", 0.2013, 0.9906, 0.8553], ["O", 0.5426, 0.3718, 0.7335], ["O", 0.1267, 0.1784, 0.7898], ["Hf", 0.2175, 0.324, 0.8197], ["Hf", 0.6721, 0.7136, 0.9256], ["O", 0.3733, 0.372, 0.7914], ["Hf", 0.9375, 0.4641, 0.7877], ["Hf", 0.7305, 0.6874, 0.5831], ["O", 0.9166, 0.9747, 0.5138], ["O", 0.7291, 0.814, 0.5343], ["Hf", 0.9046, 0.8425, 0.6424], ["O", 0.0861, 0.4381, 0.659], ["O", 0.4559, 0.9884, 0.6535], ["O", 0.0649, 0.2392, 0.9503], ["Hf", 0.2885, 0.0304, 0.7946], ["N", 0.8128, 0.5988, 0.7689], ["O", 0.685, 0.3453, 0.5446], ["O", 0.3424, 0.4802, 0.7045], ["Hf", 0.5429, 0.057, 0.7519], ["Hf", 0.0254, 0.323, 0.8948], ["N", 0.145, 0.938, 0.7777], ["Hf", 0.1655, 0.654, 0.811], ["O", 0.8161, 0.8094, 0.7007], ["Hf", 0.8085, 0.9573, 0.7375], ["Hf", 0.8404, 0.4443, 0.5547], ["O", 0.1925, 0.3459, 0.7403]]}, "definitions": "The barrier for holes is the channel's valence edge less the insulator's, and that for electrons is the insulator's conduction edge less the channel's. By our own rule, the glass's valence edge passes over one filled level for every 20 anions, which in oxides usually puts it 0.2 to 0.7 eV under the highest, and with nitrogen can put it further. Its conduction edge passes over up to as many empty levels that are spread over fewer than ten atoms.", "run_times": ["r²SCAN and HSE06 on the channel's crystal in our DFT code (8 atoms): 279 s on 16 vCPUs (AMD EPYC).", "melt, quench and vibrations of the glass with PET-MAD, 6 runs (99 atoms): 1,754 to 2,446 s each on 4 vCPUs (AMD EPYC).", "r²SCAN relaxation of the glass in our DFT code, 6 runs (99 atoms): 129 to 827 s each on 16 vCPUs (AMD EPYC, Intel Xeon).", "levels of the glass in our DFT code, once with HSE06 and twice with dielectric-dependent PBE0, 6 runs (99 atoms): 423 to 873 s each on 16 vCPUs (AMD EPYC, Intel Xeon).", "melt and quench of the insulator on the channel with PET-MAD, 10 runs (239 atoms): 959 to 1,189 s each on 16 vCPUs (AMD EPYC, Intel Xeon).", "r²SCAN relaxation of the stack in our DFT code, 10 runs (239 atoms): 386 to 978 s each on 16 vCPUs (AMD EPYC, Intel Xeon)."]}